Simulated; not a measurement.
{"formula": "Fr2RbHg2F7", "space_group": "I4/mmm", "property": "spin–orbit splittings at the band edges", "method": {"name": "r²SCAN with spin–orbit coupling", "program": "dft", "known_error": "In our tests on 11 semiconductors with no atom heavier than tellurium, r²SCAN's split-off energies were typically 5% under the measured ones (in Carrier and Wei, arXiv:cond-mat/0403409), while its gaps are usually too narrow, and its spin splittings have had only one test against measurement (Sakano et al., arXiv:1205.3005)."}, "notes": ["The bands, and so the gap, were made self-consistent with spin–orbit coupling, with no atom moved.", "The crystal has an inversion, which with time reversal keeps every level twofold, so no band's spins are split.", "Coordinates of k are in the reciprocal axes of the conventional cell.", "The remaining notes are on the crystal's structure and ground state.", "Nearly all the compounds of Fr from which the hull is built are copies of like elements' compounds, so a missing competing phase is likelier than usual.", "The gap of a halide in r²SCAN is typically 25 to 35% too narrow, by our tests.", "With spin–orbit coupling a gap in r²SCAN is usually too narrow, so it needn't be nearer the real one than the gap without."], "structure": {"cell": {"a": 4.611, "c": 23.809}, "sites": [["Fr", "4e", 0, 0, 0.1822], ["Rb", "2a", 0, 0, 0], ["Hg", "4e", 0, 0, 0.4054], ["F", "2b", 0, 0, 0.5], ["F", "4e", 0, 0, 0.3106], ["F", "8g", 0, 0.5, 0.0895]], "relaxed_in": "r²SCAN", "starting_structure": "a guess, made by putting other elements into another crystal's structure, with its cell estimated from like compounds, by learned potentials and a fit to DFT's volumes"}, "values": {"r²SCAN_gap_without_the_coupling_eV": 1.82, "r²SCAN_gap_with_the_coupling_eV": 1.71, "valence_top_at": "zone-boundary point k = (0.5, 0.5, 0)", "conduction_bottom_at": "Γ", "valence_spin_splitting_meV": 0, "valence_spin_splitting_coefficient_α_eV_Å": 0, "conduction_spin_splitting_meV": 0, "conduction_spin_splitting_coefficient_α_eV_Å": 0}, "ground_state": {"method": "r²SCAN", "program": "dft", "energy_above_hull_meV_per_atom": 7, "magnetic_order": "none"}, "notes_on_the_results": {"notes": ["Without the coupling, the valence edge at the zone-boundary point k = (0.5, 0.5, 0) has three levels within 14 meV. With it, the second pair of levels there lies 4.2 meV lower than the first, and the third 16 meV lower. The closest fit to one threefold level has a split-off energy of 7.1 meV. That doesn't count as a value, since unrelated levels can fit so small an energy by chance.", "Without the coupling, the conduction edge isn't a threefold level that lies clear of the other bands, so it gets no split-off energy."]}, "run_times": {"this_property": ["r²SCAN+SOC single point with band energies (12 atoms, 49 k-points, with a search for the band edges over many further k-points): 3.2 min on 16 vCPUs (Intel Xeon)."]}}